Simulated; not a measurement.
{"title": "A matched pair for the selective deposition of TaN: TaCl₅, with BuSH as the inhibitor, on W(110) and on Si₃N₄", "precursor": "TaCl₅ [tantalum pentachloride]", "inhibitor": "BuSH [butanethiol]", "co-reactant": "NH₃ [ammonia]", "series": ["Selective deposition: each precursor, after BuSH [butanethiol], on two surfaces. The first is bare W(110), and the second is amorphous Si₃N₄ with 4.3 NH₂ and 4.3 NH per nm²"], "method": "Plane-wave PAW DFT, on periodic slabs. Learned potentials quenched any glass and proposed the poses and paths, and r²SCAN+rVV10 refined the lowest, so it gives the structures, bond lengths and charges. The other functionals' energies are single points on those structures, with hybrids only where the slab has a gap. A lower pose or path may exist, and only a few sorts of first reaction were searched. On a layer those were up to three sorts at what is left of the surface, and one attack on the inhibitor.", "known_errors": "Such calculations failed our test of whether they predict a measured selectivity. A kinetic rule, which we fixed beforehand, turned their energies into a call of growth on one surface, on the other, or with no selectivity. It was right for 22 of 50 published cases (44%), where always saying “no selectivity” is right for 25. Of the 25 selective cases it got 6 and had 3 backwards, and it called 9 of the other 25 selective. Where all the functionals agreed it was right for 19 of 38. On 24 further cases it got 11, as does that same guess. This tests the slabs, the energies and that rule together, and says nothing of any one energy's accuracy. The simpler comparisons of rates that are given here weren't tested themselves, and neither they nor the methods' agreement should be read as a forecast of whether or where a film grows. Each surface is one small, ideal patch, which is taken to stay as it is. A rate is that of the most reactive site that was found, however scarce, so a face with few such sites can seem as reactive as one with many. Steps, grain boundaries, dirt, later reactions, the precursor's decomposition in the gas and the growth of nuclei are left out, so a ratio of first steps' rates isn't a film's selectivity. This method's transition states missed our check against measurements: r²SCAN+rVV10 put 18 of 19, mostly of small molecules on silicon and metals, lower against the gas than experiments do, and was off by 0.38 eV on average (76% of their mean size, or 3.7 decades in a rate at 250 °C), and rev-vdW-DF2 by 0.30 eV (59%). A second check judged r²SCAN+rVV10's mean errors by pass marks that we fixed beforehand. Its measurements are mostly of small molecules, and its desorptions mostly of weakly bound ones, near 200 K. The 55 free-energy barriers to desorption from metals were 22% off, mostly too high, which passes, but is no better than guessing one value for all (rev-vdW-DF2 was 30% off, mostly too low, and misses). Without Au and Ag r²SCAN+rVV10's error is 32%, which would miss. The 31 on bare oxides and graphite were 18% off, which passes (rev-vdW-DF2 was 29% off, and misses). The 20 prefactors of desorption were 1.5 decades off, mostly too high, which only just passes, but is no better than guessing one value for all. The 16 free-energy barriers to a first reaction on metals were 26% off, mostly too low, which misses (rev-vdW-DF2 was 26% off, mostly too low, and misses). The 14 free-energy barriers to a layer's decomposition on metals were 51% off, mostly too high, which misses, and is no better than guessing one value for all (rev-vdW-DF2 was 50% off, and misses). The worst was four times too high, in a perfect layer that left its fragments no free site, and 3 more layers gave no value. The 10 chances that a precursor reacts at a collision were 4.2 decades off, too high in 8, which misses, and is no better than guessing one value for all (rev-vdW-DF2 was 4.0 decades off, too high in 8, and misses). About half of those references are our estimates from the dose that saturates a face, whereas the calculation is for its best site. The 12 chances that H₂ or CH₄ reacts at a collision with a metal were 1.6 decades off, too high in 12, which passes (rev-vdW-DF2 was 1.0 decades off, too high in 10, and passes). The 43 full layers' densities were 27% off, which misses. On metals the outcome was right for 42 of 43 molecules that react on heating, and 18 of 27 that leave whole, which misses. Another 5 of its slowest cases hadn't ended. No rate was checked for a precursor of Mo, Ru or Hf, on a native oxide, or for any precursor on a layer. The Si₃N₄ slab isn't in its lowest form. The values here count from the slab as it was prepared, unless they say otherwise.", "definitions": "Energies are electronic ones, in eV, with no zero-point term. A binding energy, a top and a reaction energy count from the surface and the molecule apart, and are negative where they lie lower. A reaction's top is its highest saddle, or what stands in for one, and its products may lie higher still. Its barrier is that top above the whole molecule's bound state, as it's given. No barrier was searched between that state and the gas or a path's start, so the desorption barrier is taken as the binding's size. A reaction's values are those of the site where its path was followed, and its product may lie lower at another. A table of the fastest reaction's rates takes each method's own fastest at each temperature. But on a layer each reaction's way in from the gas was followed too, and gives the top where it's the harder step. A layer's loss counts from the intact layer, with any co-reactant apart. It's that of one of the better-held molecules, so a weaker one may go sooner, and the last ones later. A method that has no value for it is given r²SCAN+rVV10's in the fates. Those and the uptakes are a freshly dosed layer's, before any co-reactant. A star marks what is bound to the surface, and ·H a molecule or ligand that has taken up a hydrogen.", "rates": {"about": "Rates are by transition-state theory, from each named method's energies on r²SCAN+rVV10's structures, with a value for each temperature. The spread is the range of the methods' logarithms. rev-vdW-DF2 and optB88-vdW are close kin, so their agreement shows little. Gases are ideal, with their translation, rigid rotation, symmetry number and spin. Calculated vibrations are r²SCAN+rVV10's harmonic ones, of the whole molecule and of the surface's light atoms that it engages. A small imaginary one counts as real, and any under 50 cm⁻¹ is raised to that. Vibrations from the clean face are r²SCAN+rVV10's harmonic ones for the same sort of state without the inhibitor, so they leave out any entropy that crowding takes. Estimated vibrations come from a rule of ours, which turns a gas's rigid motions into soft vibrations and is fitted to calculated ones, so their prefactors are only typical ones. On 919 calculated states, most of them outside that fit, it misses the free energy's thermal part by 12% on average (about 13-fold in a rate at 280 °C), and by far more with bulky ligands, so it's shifted to match a like calculated state where there is one. Every site is taken to cover 0.2 nm², to match the calculated one, to ignore its neighbours and to trap each molecule that strikes it while it's empty. Desorption follows from that by detailed balance. “At once” marks a constant over kT/h, about 10¹³ s⁻¹, where this theory fails and no spread is given. A reaction's rate is how fast an unreacted site is converted for good, if that were its only reaction. A product can fall back until its by-product leaves, or until a further step uses it up, which is assumed to take a second. Only the time that a site spends unreacted is counted, so a rate can exceed that step's. A reaction with no barrier, whose product lies below the bound molecule, is taken straight from the gas, with no wait as that molecule, so its rate is an upper limit. A layer's group that leaves as a molecule counts as lost only once it's in the gas. An H atom that splits off an arriving molecule on a metal is assumed not to return. The rate includes the wait for a molecule, so it can't exceed the collisions, and methods that all reach that limit may still differ on the barrier. Tunnelling, other conformers and a weakly bound molecule's free gliding are left out, so the spread isn't the whole error. These are single steps on an ideal face, and not rates of growth.", "celsius": [250, 400, 550], "pressures_Pa": {"precursor": 10, "inhibitor": 100, "co-reactant": 100}}, "surfaces": {"W(110)": {"is": "bare W(110)", "work_function_eV": {"r²SCAN+rVV10": 4.99}}, "Si₃N₄": {"is": "amorphous Si₃N₄ with 4.3 NH₂ and 4.3 NH per nm²", "note": "This is one patch of 1.2 nm² of one glass, whose sites differ from each other and from other patches'. Its top has tetrahedra that share an edge, which may be unusually reactive.", "slab's_band_edges_from_the_vacuum_eV": {"r²SCAN+rVV10": {"highest_filled": -4.53, "lowest_empty": -0.76}, "HSE06-D3(BJ)": {"highest_filled": -5.15, "lowest_empty": -0.75}}}}, "precursor_on_the_clean_surfaces": {"W(110)": {"cell": "1.13 nm², 64 atoms before the gas, 3×3 k-points and 510 eV", "whole_molecule": {"held_by": "4 bonds between its Ta and the face's W and 6 bonds between its Cl and the face's W", "shortest_distances_Å": {"its Ta to the face's W": 2.77, "its Cl to the face's W": 2.46}, "its_most_stretched_bond": "Ta–Cl, by 11%", "bader_charge_of_the_bound_molecule_e": -1.32, "binding_energy_eV": {"r²SCAN+rVV10": -4.57, "rev-vdW-DF2": -4.07, "optB88-vdW": -3.92, "spread": "0.65 eV (14%)"}, "vibrations": "calculated", "desorption": {"log10_prefactor_per_second_at_400_C": 17.3, "log10_rate_constant_per_second": {"r²SCAN+rVV10": [-25.4, -15.8, -9.8], "rev-vdW-DF2": [-20.6, -12.1, -6.8], "optB88-vdW": [-19.2, -11.0, -5.9], "spread": [6.2, 4.8, 3.9]}}}, "fastest_reaction_by_r²SCAN+rVV10_at_400_C": {"equation": "TaCl₅ → TaCl₄* + Cl* (one of its paths)", "doubts": ["Some of these results are doubtful; see the notes after them."], "sort": "a reaction in which its Ta–Cl bond parts", "bader_charge_of_the_gas's_atoms_at_its_end_e": -1.48, "vibrations": "calculated", "notes_on_the_results": {"doubts": ["No barrier was found on the path to its product, so its rate is an upper limit.", "Its reaction energy is that of a lower form of the product, to which no way was calculated."]}}, "other_reactions": [{"equation": "TaCl₅ → TaCl₄* + Cl* (one of its paths)", "doubts": ["Some of these results are doubtful; see the notes after them."], "notes_on_the_results": {"doubts": ["At 400 °C its product mostly falls back.", "Another proposed path, which might be lower, came to nothing in DFT."]}}]}, "Si₃N₄": {"cell": "1.16 nm², 105 atoms before the gas, 1×1 k-points and 510 eV", "doubts": ["Some of these results are doubtful; see the notes after them."], "whole_molecule": {"held_by": "1 bond between its Ta and the face's N and 4 hydrogen bonds between its Cl and the face's H", "shortest_distances_Å": {"its Ta to the face's N": 2.02, "its Cl to the face's H": 2.18}, "its_most_stretched_bond": "Ta–Cl, by 8%", "bader_charge_of_the_bound_molecule_e": -0.36, "binding_energy_eV": {"r²SCAN+rVV10": -1.99, "rev-vdW-DF2": -1.79, "optB88-vdW": -1.99, "HSE06-D3(BJ)": -2.29, "ωB97M-V": -2.1, "spread": "0.50 eV (25%)"}, "vibrations": "calculated", "desorption": {"log10_prefactor_per_second_at_400_C": 18.2, "log10_rate_constant_per_second": {"r²SCAN+rVV10": [0.0, 4.1, 6.7], "rev-vdW-DF2": [2.0, 5.6, 7.9], "optB88-vdW": [0.0, 4.1, 6.7], "HSE06-D3(BJ)": [-2.8, 1.9, 4.9], "ωB97M-V": [-0.9, 3.4, 6.0], "spread": [4.8, 3.7, 3.0]}}}, "fastest_reaction_by_r²SCAN+rVV10_at_400_C": {"equation": "N–H* + TaCl₅ → N–TaCl₄* + HCl", "sort": "exchange of its Cl with the face's N–H", "lengths_at_its_top_Å": {"N–H, parting": 1.38, "Ta–Cl, parting": 2.4, "Ta–N, forming": 2.16}, "reaction_energy_with_the_by_product_in_the_gas_eV": {"r²SCAN+rVV10": -0.7, "rev-vdW-DF2": -0.61, "optB88-vdW": -0.73, "HSE06-D3(BJ)": -1.05, "ωB97M-V": -0.97, "spread": "0.44 eV (63%)"}, "desorption_barrier_of_the_by_product_eV": {"r²SCAN+rVV10": 0.77, "rev-vdW-DF2": 0.78, "optB88-vdW": 0.81, "HSE06-D3(BJ)": 0.75, "ωB97M-V": 0.48, "spread": "0.33 eV (43%)"}, "vibrations": "calculated", "log10_prefactor_per_second_at_400_C": 12.9, "notes_on_the_results": {"doubts": ["At its path's end the HCl has given its proton to another atom, so its desorption energy includes its forming again."]}}, "notes_on_the_results": {"doubts": ["One of the face's protons moved to, or well towards, another atom under the bound molecule. The binding includes that, and no barrier to it was searched for."]}}}, "inhibitor_on_the_clean_surfaces": {"W(110)": {"cell": "1.13 nm², 64 atoms before the gas, 3×3 k-points and 510 eV", "whole_molecule": {"held_by": "2 bonds between its S and the face's W", "shortest_distances_Å": {"its S to the face's W": 2.42}, "bader_charge_of_the_bound_molecule_e": -0.22, "binding_energy_eV": {"r²SCAN+rVV10": -2.16, "rev-vdW-DF2": -1.87, "optB88-vdW": -1.83, "spread": "0.33 eV (15%)"}, "vibrations": "calculated", "desorption": {"log10_prefactor_per_second_at_400_C": 18.0, "log10_rate_constant_per_second": {"r²SCAN+rVV10": [-1.8, 2.7, 5.5], "rev-vdW-DF2": [1.1, 4.9, 7.3], "optB88-vdW": [1.5, 5.2, 7.5], "spread": [3.3, 2.5, 2.0]}}}, "fastest_reaction_by_r²SCAN+rVV10_at_400_C": {"equation": "BuSH → SBu* + H*, by S–H scission", "doubts": ["Some of these results are doubtful; see the notes after them."], "sort": "scission of its S–H bond", "bader_charge_of_the_gas's_atoms_at_its_end_e": -1.09, "vibrations": "calculated", "notes_on_the_results": {"doubts": ["No barrier was found on the path to its product, so its rate is an upper limit."]}}, "other_reactions": [{"equation": "BuSH → C₄H₉* + S* + H*, in which further bonds part too", "doubts": ["Some of these results are doubtful; see the notes after them."], "notes_on_the_results": {"doubts": ["Bonds other than its own changed too, and the energies include that.", "A path with a saddle 0.62 eV lower was passed over, for its poorer product or its other stages.", "Its reaction energy is that of a lower form of the product, to which no way was calculated."]}}]}, "Si₃N₄": {"cell": "1.16 nm², 105 atoms before the gas, 1×1 k-points and 510 eV", "whole_molecule": {"held_by": "1 hydrogen bond between its H and the face's N and 1 hydrogen bond between its S and the face's H", "shortest_distances_Å": {"its H to the face's N": 2.03, "its S to the face's H": 2.5}, "bader_charge_of_the_bound_molecule_e": -0.04, "binding_energy_eV": {"r²SCAN+rVV10": -0.77, "rev-vdW-DF2": -0.71, "optB88-vdW": -0.87, "HSE06-D3(BJ)": -0.88, "ωB97M-V": -0.77, "spread": "0.17 eV (22%)"}, "vibrations": "calculated", "desorption": {"log10_prefactor_per_second_at_400_C": 17.1, "log10_rate_constant_per_second": {"r²SCAN+rVV10": [10.9, 12.3, 13.2], "rev-vdW-DF2": [11.5, 12.8, "at once"], "optB88-vdW": [9.9, 11.6, 12.6], "HSE06-D3(BJ)": [9.8, 11.5, 12.5], "ωB97M-V": [10.9, 12.3, 13.2], "spread": [1.7, 1.3, null]}}}, "fastest_reaction_by_r²SCAN+rVV10_at_400_C": {"equation": "NH₂* + BuSH → SBu* + NH₃", "sort": "condensation of its S–H with the face's N–H group", "lengths_at_its_top_Å": {"S–H, parting": 2.42, "H–N, forming": 1.02, "Si–S, forming": 2.84}, "reaction_energy_with_the_by_product_in_the_gas_eV": {"r²SCAN+rVV10": -0.19, "rev-vdW-DF2": -0.22, "optB88-vdW": -0.29, "HSE06-D3(BJ)": -0.34, "ωB97M-V": -0.2, "spread": "0.15 eV (79%)"}, "the_same_with_the_product_settled_to_a_lower_form_which_the_rates_do_not_use_eV": {"r²SCAN+rVV10": -0.32, "rev-vdW-DF2": -0.33, "optB88-vdW": -0.42, "HSE06-D3(BJ)": -0.46, "ωB97M-V": -0.36, "spread": "0.14 eV (44%)"}, "desorption_barrier_of_the_by_product_eV": {"r²SCAN+rVV10": 0.54, "rev-vdW-DF2": 0.51, "optB88-vdW": 0.57, "HSE06-D3(BJ)": 0.56, "ωB97M-V": 0.55, "spread": "0.06 eV (11%)"}, "vibrations": "calculated", "log10_prefactor_per_second_at_400_C": 11.5}, "other_reactions": [{"equation": "BuSH → SBu* + H*, by S–H scission, opening one of the face's Si–N bonds", "notes_on_the_results": {"doubts": ["At 400 °C its product mostly falls back."]}}]}}, "inhibitor_layers": {"W(110)": {"form": "a layer of C₄H₉S from BuSH, held by S–W bonds (BuSH → C₄H₉S* + ½ H₂)", "molecules_in_the_cell": 9, "molecules_per_nm2": 6.1, "height_Å": 8.1, "bonds_to_the_face": {"S–W": {"for_each_molecule": 2.9, "mean_Å": 2.48}}, "share_of_the_face_hidden_from_above": 0.99, "widest_opening_from_above_Å": 0.4, "widest_opening_with_one_missing_Å": 3.0, "energy_of_adding_the_first_eV": {"r²SCAN+rVV10": -2.84, "rev-vdW-DF2": -2.58, "optB88-vdW": -2.56, "spread": "0.28 eV (10%)"}, "loss_by_heat": {"equation": "C₄H₉S* → C₄H₉* + S*", "doubts": ["Some of these results are doubtful; see the notes after them."], "vibrations": "calculated and estimated", "notes_on_the_results": {"doubts": ["By r²SCAN+rVV10 at 400 °C its product mostly falls back, so its rate of crossing is an upper limit on its decomposing by this path.", "In C₄H₉S* → C₄H₉* + S* nothing was followed to the gas. Its products were reached by no joined path, and may still lie far above their lowest places. So the molecule may decompose nearly as fast as it crosses that top.", "Its reaction energy is that of a lower form of the product, to which no way was calculated.", "The layer is crowded, in that its weakest molecule gains 0.6 eV less than a lone one in r²SCAN+rVV10. Any one molecule's loss can relieve that, so a fast loss may only thin the layer."]}}, "loss_by_NH₃": {"equation": "C₄H₉S* + NH₃ → BuSH + NH₂*", "doubts": ["Some of these results are doubtful; see the notes after them."], "vibrations": "calculated", "notes_on_the_results": {"doubts": ["This is of NH₃'s binding. The face has rearranged under the bound molecule, in that 1 of its W–S bonds parted. The binding includes that, and no barrier to it was searched for.", "The layer is crowded, in that its weakest molecule gains 0.6 eV less than a lone one in r²SCAN+rVV10. Any one molecule's loss can relieve that, so a fast loss may only thin the layer."]}}}, "Si₃N₄": {"height_Å": 4.0, "bonds_to_the_face": {"S–Si": {"for_each_molecule": 1.0, "mean_Å": 2.16}}, "share_of_the_face_hidden_from_above": 0.75, "widest_opening_with_one_missing_Å": 5.9, "face's_protons_left_in_the_cell": {"N–H": 9}, "energy_of_adding_the_first_eV": {"r²SCAN+rVV10": -0.42, "rev-vdW-DF2": -0.42, "optB88-vdW": -0.54, "HSE06-D3(BJ)": -0.61, "ωB97M-V": -0.45, "spread": "0.19 eV (45%)"}, "notes_on_the_results": {"doubts": ["By r²SCAN+rVV10 this form wouldn't be taken up in 100 s at 100 Pa and then stay for a second, between 100 and 300 °C, so the layer may not form."]}}}, "precursor_on_a_full_layer": {"W(110)": {"note": "These take the layer as given, though r²SCAN+rVV10 doesn't show it to stay at 250 or 400 or 550 °C.", "cell": "1.48 nm², with 210 atoms in the slab and its layer, 2×2 k-points and a cutoff of 510 eV", "whole_molecule": {"held_by": "no bond or hydrogen bond, going by distances", "shortest_distances_Å": {"its Ta to an inhibitor's H": 2.76}, "height_of_its_Ta_above_the_undisturbed_layer's_highest_heavy_atom_Å": 3.4, "bader_charge_of_the_bound_molecule_e": -0.37, "binding_energy_eV": {"r²SCAN+rVV10": -0.69, "rev-vdW-DF2": -0.6, "optB88-vdW": -0.79, "spread": "0.19 eV (28%)"}, "vibrations": "estimated", "desorption": {"log10_prefactor_per_second_at_400_C": 16.7, "log10_rate_constant_per_second": {"r²SCAN+rVV10": [11.4, 12.6, "at once"], "rev-vdW-DF2": [12.2, "at once", "at once"], "optB88-vdW": [10.4, 11.8, 12.7], "spread": [1.8, null, null]}}}, "other_reactions": [{"equation": "TaCl₅ → TaCl₄* + Cl*", "doubts": ["Its way in between the inhibitors wasn't followed all the way from the gas, and may have a higher point.", "Some of these results are doubtful; see the notes after them."], "r²SCAN+rVV10": {"reaction_energy_eV": 1.57}, "notes_on_the_results": {"doubts": ["At 400 °C its product mostly falls back.", "Its saddle wasn't followed down to the reactants and the products.", "The search moved inhibitors by up to 2.3 Å across the face, and the energies include that. No barrier to those moves was calculated, so the layer may block more than this shows."]}}]}, "Si₃N₄": "It wasn't calculated, since this layer isn't shown to stay at any of these temperatures, by any of the methods."}, "precursor_on_a_layer_with_one_molecule_missing": {"W(110)": {"note": "These take the layer as given, though r²SCAN+rVV10 doesn't show it to stay at 250 or 400 or 550 °C.", "cell": "1.48 nm², with 196 atoms in the slab and its layer, 2×2 k-points and a cutoff of 510 eV", "doubts": ["Some of these results are doubtful; see the notes after them."], "not_searched": ["The products of a reaction in which its Ta–Cl bond parts didn't keep their bonds as DFT relaxed them."], "whole_molecule": {"held_by": "the charge that it has traded with the surface, with no bond or hydrogen bond, going by distances", "shortest_distances_Å": {"its Cl to an inhibitor's H": 2.84}, "height_of_its_Ta_above_the_undisturbed_layer's_highest_heavy_atom_Å": 1.8, "bader_charge_of_the_bound_molecule_e": -0.46, "binding_energy_eV": {"r²SCAN+rVV10": -1.0, "rev-vdW-DF2": -0.86, "optB88-vdW": -1.12, "spread": "0.26 eV (26%)"}, "vibrations": "estimated", "desorption": {"log10_prefactor_per_second_at_400_C": 16.7, "log10_rate_constant_per_second": {"r²SCAN+rVV10": [8.4, 10.3, 11.4], "rev-vdW-DF2": [9.8, 11.4, 12.3], "optB88-vdW": [7.2, 9.4, 10.7], "spread": [2.6, 2.0, 1.6]}}}, "notes_on_the_results": {"doubts": ["The whole precursor also has a lower state between the inhibitors. In r²SCAN+rVV10 it lies at -1.67 eV from the gas, and a held structure on that way in at +0.05. The rates don't wait in it, and so may be too high where it's cool.", "The bound precursor is partly or wholly an ion, with no bond to the face or the layer. Such ions repel, so this binding holds only for about one to a cell, and doesn't show that they would fill the sites. No hybrid checked that transfer of charge, which semilocal functionals tend to overstate.", "The search met a form of the layer that lies 0.20 eV below the one that it was given, and its energies count from that."]}}, "Si₃N₄": "It wasn't calculated, since this layer isn't shown to stay at any of these temperatures, by any of the methods."}, "comparison": {"about": "These are calculated steps on ideal slabs, and no forecast of whether or where a film grows, even where the methods agree. A rule that we built on such steps called 22 of 50 published cases of selective deposition rightly (44%), where always saying “no selectivity” gets 25. What follows comes from the same states as the rates above. The precursor's uptake is how often an empty site gains it for at least a second. Where the bound molecule stays that long, every collision is assumed to count, less any that a calculated saddle before that state turns back. Otherwise it's the collisions times the chance of its likeliest reaction that leaves its central atom there. It has a range where a product can fall back or carry that atom off, or where the whole molecule, if it ignored its neighbours, would fill most sites but leaves within a second, as the further step that uses that state up takes a second or no time. Where r²SCAN+rVV10 has a by-product leave within that second, its calculated exit is the further step, and gives no range. By our own criterion the inhibitor stays where a lone molecule takes the layer's form within 100 s at 100 Pa, and then can't return to the gas within a second. A form that loses an H to a metal, or an acidic one to a bare metallic nitride's N or a metal's adsorbed O (whose hop to the metal is assumed), stays instead unless it's over 0.2 eV uphill in free energy, with that H adsorbed or gone as H₂ at 0.1 Pa, and always where we lack the H's energy. The layer is then taken to be complete, unless heat removes one of its molecules, or takes one over the top of a scission on a metal (other than a β hydrogen's), within a second, which may only thin it, and the precursor then has no rate. Nor has it where a form that wouldn't last crosses such a top, or loses one of two fragments other than H, sooner than it returns to the gas. Otherwise, where no form stays the surface is taken to be clean, though a few molecules may still break there, and where only another form does, whose layer wasn't calculated, the precursor has no rate. A layer is full by our own cut-off on what a further molecule gains, and a missing molecule's site is as it was before the inhibitor came. Further bonds, cross-links and reactions of a molecule's leftover ligands are left out, and only a few sorts of loss were searched. A form that has given off a by-product is assumed not to return, though on a hydroxylated oxide it might, by taking a neighbouring OH's proton.", "the_inhibitor's_fate": {"W(110)": {"r²SCAN+rVV10": ["thins or decomposes", "thins or decomposes", "thins or decomposes"], "rev-vdW-DF2": ["thins or decomposes", "thins or decomposes", "thins or decomposes"], "optB88-vdW": ["thins or decomposes", "thins or decomposes", "thins or decomposes"]}, "Si₃N₄": {"r²SCAN+rVV10": ["reacts too slowly to stay", "reacts too slowly to stay", "reacts too slowly to stay"], "rev-vdW-DF2": ["reacts too slowly to stay", "reacts too slowly to stay", "reacts too slowly to stay"], "optB88-vdW": ["reacts too slowly to stay", "reacts too slowly to stay", "reacts too slowly to stay"], "HSE06-D3(BJ)": ["reacts too slowly to stay", "reacts too slowly to stay", "reacts too slowly to stay"], "ωB97M-V": ["reacts too slowly to stay", "reacts too slowly to stay", "reacts too slowly to stay"]}}, "log10_of_the_precursor's_uptake_on_W(110)_over_that_on_Si₃N₄": {"without the inhibitor": {"r²SCAN+rVV10": [0.0, 0.0, 0.1], "rev-vdW-DF2": [0.0, 0.0, 0.4], "optB88-vdW": [0.0, 0.0, 0.1], "spread": [0.0, 0.0, 0.3]}}, "at_400_C": {"without the inhibitor": "By r²SCAN+rVV10, on W(110) the precursor binds by 4.6 eV and stays, and is assumed to be taken up at every collision, which is an upper limit, as any barrier on its way in is left out. On Si₃N₄ the precursor is taken up by reacting (N–H* + TaCl₅ → N–TaCl₄* + HCl), at about 10^4 s⁻¹. Its calculated uptake is within tenfold on the two by all 3 methods. It's over 1 s⁻¹ on both by all 3 methods."}}, "run_times": {"about": "Measured hours of all the calculations that this pair draws on, most of which other records share. A card is a GPU.", "programs": ["dft", "dft", "PET-MAD-S 1.6.0", "simple-dftd3 1.7"], "r²SCAN+rVV10": {"core_hours": 1616.33}, "rev-vdW-DF2": {"core_hours": 245.94}, "optB88-vdW": {"core_hours": 248.94}, "HSE06-D3(BJ)": {"core_hours": 4.61, "card_hours": 0.07}, "ωB97M-V": {"core_hours": 18.72, "card_hours": 0.12}, "searches, and other runs": {"core_hours": 642.32, "card_hours": 0.24}}}